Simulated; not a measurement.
{"formula": "HfZrV2As2", "space_group": "I4mm", "property": "relaxed structure and formation energy", "method": {"name": "r²SCAN", "program": "dft", "known_error": "On magnetic metals in our tests, it missed measured formation enthalpies by 0.08 eV per atom and volumes by 2% on average. Its competing phases and elements may have used any of our builds. Put on one zero, their energies agreed within 0.13 meV per atom in nine of ten, but about one magnetic run in fifty ended in another state."}, "notes": ["A learned potential took the relaxation's first steps, and DFT finished it. No distortion of lower symmetry was looked for, except any that an order of spins or orbitals brings, so the crystal may be unstable against one.", "The values with spin–orbit coupling rest on a further run, with no atom moved and the spins started along c. All the others leave it out.", "The hull is built from a list of measured and predicted phases of these elements, in the same method. Most of those were relaxed by a learned potential and then loosely by DFT, which in a few left the potential's cell as it was.", "In our tests the cohesive energies of 22 transition metals missed by 0.4 eV per atom on average, and a compound carries its elements' errors in proportion.", "The states at the Fermi level are averaged over about 0.1 eV.", "A label such as As1 counts that element's sites, in the structure's order.", "Our list of phases has no other structure of this formula, so none was compared."], "caution": "Some of these results are doubtful; see the notes after them.", "values": {"formation_energy_eV_per_atom": -0.925, "energy_above_hull_meV_per_atom": 7, "cohesive_energy_eV_per_atom": 5.45, "band_gap_eV": 0.0, "states_at_fermi_level_per_eV_per_atom": 0.5, "unenhanced_sommerfeld_coefficient_mJ_per_K2_per_mol_of_atoms": 1.19, "density_g_per_cm3": 8.71, "volume_Å3_per_atom": 16.58, "magnetic_order": "antiferromagnetic", "kind_of_order_is_decided_in_this_method": true, "net_moment_μB_per_formula_unit": 0.0, "formation_energy_with_spin_orbit_eV_per_atom": -0.925, "band_gap_with_spin_orbit_eV": 0.0, "states_at_fermi_level_with_spin_orbit_per_eV_per_atom": 0.5, "dimensions_of_bonding": 3, "is_polar": true, "nearest_neighbours_Å": {"V–As": 2.6, "Hf–As": 2.73, "Zr–As": 2.73}, "neighbours": {"Hf": "5 As (4 at 2.73 and 1 at 2.80 Å), 4 V at 3.08 Å, 4 Zr at 3.41 Å and 4 Hf at 3.75 Å", "Zr": "5 As (4 at 2.73 and 1 at 2.79 Å), 4 V at 3.10 Å, 4 Hf at 3.41 Å and 4 Zr at 3.75 Å", "V": "4 As (2 at 2.60 and 2 at 2.61 Å), 4 V at 2.65 Å, 2 Hf at 3.08 Å and 2 Zr at 3.10 Å", "As1": "4 V at 2.60 Å, 4 Hf at 2.73 Å and 1 Zr at 2.79 Å", "As2": "4 V at 2.61 Å, 4 Zr at 2.73 Å and 1 Hf at 2.80 Å"}, "lowest_mixture_of_other_formulas": [{"formula": "HfVAs", "space_group": "Pnma", "share_of_atoms": 0.5, "formation_energy_eV_per_atom": -0.884, "structure_is_by_analogy": true}, {"formula": "ZrVAs", "space_group": "I4/mmm", "share_of_atoms": 0.5, "formation_energy_eV_per_atom": -0.979, "structure_is_from": "our own calculations"}], "energy_above_that_mixture_meV_per_atom": 7}, "structure": {"cell": {"a": 3.754, "c": 14.117}, "sites": [["Hf", "2a", 0, 0, 0], ["Zr", "2a", 0, 0, 0.348], ["V", "4b", 0, 0.5, 0.1732], ["As", "2a", 0, 0, 0.5454], ["As", "2a", 0, 0, 0.8014]], "relaxed_in": "r²SCAN", "before_relaxation": {"source": "a calculated one from the Open Quantum Materials Database", "space_group": "I4mm", "cell": {"a": 3.755, "c": 14.096}, "sites": [["Hf", "2a", 0, 0, 0], ["Zr", "2a", 0, 0, 0.3455], ["V", "4b", 0, 0.5, 0.1715], ["As", "2a", 0, 0, 0.5446], ["As", "2a", 0, 0, 0.7991]]}}, "notes_on_the_results": {"notes": ["Through its 5 As, Hf shares edges with 4 Hf, 4 Zr and 4 V, and corners with 4 Hf (Hf–As–Hf 153°) and 12 V. Through its 5 As, Zr shares edges with 4 Hf, 4 Zr and 4 V, and corners with 4 Zr (Zr–As–Zr 152°) and 12 V. Through its 4 As, V shares edges with 2 Hf, 2 Zr and 6 V, and corners with 6 Hf and 6 Zr.", "The formation energy is relative to hcp Hf, ω-Zr (lower in r²SCAN than its usual form), bcc V and black As (not its usual form).", "Only some starts reach its moments, and DFT often gives such a metal moments that the real one lacks, so this one's may not be real."]}, "run_times": {"relaxation_and_ground_state": ["The learned potential PET-OMat, first guess at the structure, which DFT may not use (6 atoms): 10 s on 4 vCPUs (Intel Xeon).", "r²SCAN single point, 14 runs: from 7 s (6 atoms, 392 k-points, light settings) to 60 s (12 atoms, 200 k-points, spin-polarised, light settings) on 4 vCPUs (AMD EPYC), summing to 5.2 min.", "r²SCAN single point, 3 runs (spin-polarised): from 11 s (6 atoms, 1,125 k-points) to 46 s (12 atoms, 288 k-points, light settings) on 16 vCPUs (AMD EPYC), summing to 79 s.", "r²SCAN relaxation, 2 runs (6 atoms, 400 k-points, 6 steps): 18 to 19 s each on 4 vCPUs (AMD EPYC).", "r²SCAN relaxation (6 atoms, 400 k-points, spin-polarised, 5 steps): 16 s on 16 vCPUs (AMD EPYC).", "r²SCAN single point with band energies (6 atoms, 1,125 k-points, bands at 391 k-points, spin-polarised): 36 s on 16 vCPUs (AMD EPYC).", "r²SCAN single point with density of states (6 atoms, 243 k-points, 1,944-point k-mesh for the density of states, spin-polarised): 20 s on 16 vCPUs (AMD EPYC).", "r²SCAN+SOC single point with density of states (6 atoms, 243 k-points, 1,944-point k-mesh for the density of states): 31 s on 16 vCPUs (AMD EPYC).", "Together these used 72 vCPU-minutes."]}}